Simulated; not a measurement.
{"formula": "ZnSnO3", "space_group": "R3c", "property": "lattice thermal conductivity", "of": {"temperature_K": 300}, "method": {"name": "the phonons' Boltzmann equation with three-phonon, four-phonon and isotope scattering, and wave-like tunnelling between branches, on forces from r²SCAN", "program": "Our DFT code, phono3py 4.13 and FourPhonon 1.3, with our own scripts for the force constants", "known_error": "In our test of r²SCAN near 300 K on 44 crystals that are bonded in three dimensions, it lay typically 13% above single crystals' measured values and 50% above polycrystals', and one in ten was off by a factor of 2."}, "notes": ["The crystal is taken as perfectly ordered, and any mixing of its elements on one kind of site, as in a solid solution, would usually lower the conductivity, and greatly if their masses differ widely.", "The conductivity is a mean over directions, for the perfect lattice as it is at 0 K, whether or not that survives to this temperature.", "The force constants were fitted to the forces in 142 randomly displaced supercells, with Born charges found by perturbation theory in our DFT code with r²SCAN.", "The strongest bonds set the cubic forces' share, which says little of a loosely held atom.", "The carriers' medians are weighted by the heat that each mode carries, and that of the free path needn't be the product of the other two. These medians follow whichever modes still carry the heat, so more scattering can raise them.", "Branches are counted from the lowest at each wavevector.", "The phonons' mesh has 1,089 wavevectors, and a listed mode's share of the heat is that of all its equivalent wavevectors together. The modes nearest Γ also stand for the longer waves that the mesh misses, so their shares, and those of the lowest frequencies, depend on the mesh.", "Tunnelling between branches is in the conductivity, and is left out of the shares of the heat and of the medians. Tunnelling isn't calculated again for any figure in grains, with one isotope or without four-phonon scattering.", "The grains' walls are taken to scatter every phonon.", "Wavevectors q are in the reciprocal axes of the conventional cell.", "The values leave out spin–orbit coupling.", "The remaining notes are on the crystal's structure and ground state.", "The gap of an oxide of Zn, Cd, In or tetravalent Sn in r²SCAN is often half the real one."], "caution": "The crystal's structure or ground state is in some doubt; see the notes after the results.", "values": {"conductivity_W_per_m_K": 8.0, "conductivity_by_axis_W_per_m_K": {"a": 7.6, "b": 7.6, "c": 8.8}, "isotopically_pure_conductivity_W_per_m_K": 8.1, "conductivity_in_100_nm_grains_W_per_m_K": 4.8, "lattice_thermal_diffusivity_mm2_per_s": 2.8, "isochoric_heat_capacity_MJ_per_m3_K": 2.87, "heat_carriers": {"median_free_path_nm": 57, "median_speed_km_per_s": 3.3, "median_lifetime_ps": 16, "percent_of_heat_capacity_that_carries_half_the_heat": 0.45}, "frequency_below_which_heat_is_carried_cm-1": {"50%": 64, "90%": 189}, "percent_of_heat_by_frequency_cm-1": {"0 to 50": 43, "50 to 100": 30, "100 to 150": 9, "150 to 200": 9, "200 to 250": 3, "250 to 300": 2, "over 300": 4}, "percent_of_heat_by_branch": {"1": 20, "2": 30, "3": 27, "4": 3, "5": 1, "6": 2, "7 to 30": 18}, "modes_that_carry_the_most_heat": [{"branch": 3, "at": "q = (1/11, 0, 0)", "equivalent_wavevectors": 6, "frequency_cm-1": 46, "speed_km_per_s": 6.8, "lifetime_ps": 40, "percent_of_heat": 7.9}, {"branch": 2, "at": "q = (1/11, 0, 0)", "equivalent_wavevectors": 6, "frequency_cm-1": 24, "speed_km_per_s": 3.6, "lifetime_ps": 110, "percent_of_heat": 6.1}, {"branch": 3, "at": "q = (0, 0, 1/3)", "equivalent_wavevectors": 2, "frequency_cm-1": 50, "speed_km_per_s": 6.1, "lifetime_ps": 75, "percent_of_heat": 5.7}, {"branch": 2, "at": "q = (1/11, 0, 1/3)", "equivalent_wavevectors": 6, "frequency_cm-1": 36, "speed_km_per_s": 3.4, "lifetime_ps": 87, "percent_of_heat": 4.4}, {"branch": 1, "at": "q = (0, 1/11, 1/3)", "equivalent_wavevectors": 6, "frequency_cm-1": 36, "speed_km_per_s": 3.3, "lifetime_ps": 75, "percent_of_heat": 3.6}, {"branch": 1, "at": "q = (1/11, 0, 0)", "equivalent_wavevectors": 6, "frequency_cm-1": 23, "speed_km_per_s": 3.3, "lifetime_ps": 64, "percent_of_heat": 3.1}, {"branch": 3, "at": "q = (0, 1/11, 1/3)", "equivalent_wavevectors": 6, "frequency_cm-1": 66, "speed_km_per_s": 6.1, "lifetime_ps": 17, "percent_of_heat": 2.8}, {"branch": 3, "at": "q = (1/11, 0, 1/3)", "equivalent_wavevectors": 6, "frequency_cm-1": 66, "speed_km_per_s": 6.1, "lifetime_ps": 16, "percent_of_heat": 2.6}], "heat_capacity_weighted_anharmonic_linewidth_percent_of_frequency": 2.3, "cubic_forces_at_classical_thermal_displacements_percent_of_harmonic": 15, "four_phonon_percent_of_heat_carrying_phonons_scattering": 14, "tunnelling_percent_of_conductivity": 5}, "structure": {"cell": {"a": 5.27, "c": 14.021}, "sites": [["Zn", "6a", 0, 0, 0], ["Sn", "6a", 0, 0, 0.2179], ["O", "18b", 0.0358, 0.3569, 0.2876]], "relaxed_in": "r²SCAN", "starting_structure": "a calculated one from the Materials Project"}, "ground_state": {"method": "r²SCAN", "program": "our DFT code", "energy_above_hull_meV_per_atom": 32, "magnetic_order": "none"}, "notes_on_the_results": {"notes": ["The conductivity would be 15% higher without four-phonon scattering, and unchanged in the relaxation-time approximation.", "Our own correction for the longest sound waves, which phono3py's mesh samples poorly, gives 16% of the conductivity.", "A separate calculation of its harmonic spectrum, by frozen waves, found no imaginary mode at its own wavevectors.", "The remaining notes are on the crystal's structure and ground state.", "Only estimates put some other structures of this formula higher, so one may still be lower. They rest partly on a stored DFT result in VASP's r²SCAN+rVV10, shifted by a fit to the scale of our DFT code's r²SCAN, and partly on a structure that a learned potential relaxed, and DFT didn't."]}, "run_times": {"this_property": ["Drawing of randomly displaced supercells: 3 s on 4 vCPUs (Intel Xeon).", "Our DFT code, r²SCAN single point, 92 runs: from 7 s (40 atoms, 18 k-points) to 52 s (50 atoms, 16 k-points) on 16 vCPUs, summing to 24 min.", "Our DFT code, r²SCAN single point, 54 runs: from 18 s (30 atoms, 18 k-points) to 65 s (40 atoms, 12 k-points) on 4 vCPUs (Intel Xeon), summing to 26 min.", "Our DFT code, r²SCAN DFPT permittivity and Born charges with their ground state (10 atoms, 5×5×5 k-mesh, 6×6×6 k-mesh for the field's response in a reduced basis): 68 s on 16 vCPUs (Intel Xeon).", "phono3py and FourPhonon, phonon Boltzmann transport with three-phonon scattering and randomly sampled four-phonon processes, after a fit of force constants to given forces (10 atoms, 1,089 three-phonon q-points): 4.6 min on 16 vCPUs (Intel Xeon).", "Together these used 9.6 vCPU-hours."]}}